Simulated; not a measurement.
{"material": "Re(0001) on Mo₂B(101) (CuAl₂ structure)", "family": "metal films on borides", "design": {"metal": "Re(0001)", "substrate": "Mo2B(101)"}, "interface": "Re(0001) on Mo₂B(101) (CuAl₂ structure)", "metal_structure": "hcp", "model": "A clean film on a clean face, at 0 K. It is strained to a common cell with at least six of its atoms to a layer, and never to a smaller one or a multiple of that, even where the two lattices match, so it usually meets the face at many different sites. The work of adhesion is the work to part them, or twice the metal's surface energy if that is less. The contact angle follows from it by the Young–Dupré equation.", "method": "r²SCAN+rVV10 with PAW at 450 eV, in the DFT code. The learned potential PET-MAD searched for the face's reconstruction and the film's placing, and DFT relaxed the lowest that it found, with the ceramic's lower half held and the film's outer layers rigid. There is no dipole correction. Each material's crystal and surface energy, and an insulator's band edges, were calculated once beforehand, and aren't among this design's timed runs.", "check_against_measurements": {"summary": "The work of adhesion was compared with published wetting, mostly read at second hand (Samsonov 1973, Passerone 2006 and 2007, and others). Nearly all is of liquid drops, whose works were divided by 0.78, the median ratio of the liquids' measured tensions to the calculated surface energies. On 18 pairs, changes were 1.21 J/m² off, against 1.36 for predicting none. All 18 were calculated to wet fully, though 13 were measured at over 90°, perhaps on oxidised faces. Each value is then twice the metal's surface energy, whatever the substrate. With one disputed pair, Cu on TiB₂, the method is no better than predicting no change. The height is unchecked. Those pairs are all on TiB₂, ZrB₂ and HfB₂, so the other borides are unchecked, as are films of Sb, Bi and compounds.", "properties": {"work of adhesion": {"bar": "missed, with an error in a change of 1.21 J/m² where at most 0.45 was allowed, and 55% of signs right where 80% were needed", "least_change_taken_as_resolved": "1.3 J/m²"}}}, "work_of_adhesion_J_per_m2": 5.13, "work_to_part_J_per_m2": 5.13, "work_to_part_before_sides_relax_J_per_m2": 6.06, "work_to_part_by_PET_MAD_J_per_m2": 4.66, "contact_angle_degrees": 53, "metal_surface_energy_J_per_m2": 3.21, "ceramic_surface_energy_mean_of_both_faces_J_per_m2": 3.54, "first_layer_above_highest_ceramic_atom_angstrom": 1.82, "first_layer_to_nearest_ceramic_atom": {"Re–Mo": {"least_angstrom": 2.42, "mean_angstrom": 2.65}, "Re–B": {"least_angstrom": 2.22, "mean_angstrom": 2.66}}, "in_the_top_angstrom_of_a_cell_of_the_bare_face": "2 Mo and 1 B", "area_angstrom2": 80.6, "film_principal_strains": [0.0185, 0.0046], "angle_as_laid_between_film_shortest_in_plane_bond_and_face_shortest_repeat_degrees": 7.5, "k_mesh": [5, 2, 1], "crystals": ["Mo₂B is indexed in I4/mcm, with a = 5.530 Å, c = 4.740 Å, as DFT relaxed it. It started from the Crystallography Open Database's entry 1511240, which PET-MAD relaxed first."], "structure_relaxed_by_PET_MAD": {"cell_angstrom": [[3.344, 4.404, 0.0], [-11.602, 8.809, 0.0], [0.0, 0.0, 29.017]], "elements": ["Mo", "Mo", "Mo", "Mo", "B", "B", "B", "B", "Mo", "Mo", "Mo", "Mo", "Mo", "Mo", "Mo", "Mo", "B", "B", "B", "B", "Mo", "Mo", "Mo", "Mo", "Mo", "Mo", "Mo", "Mo", "B", "B", "B", "B", "Mo", "Mo", "Mo", "Mo", "Mo", "Mo", "Mo", "Mo", "B", "B", "B", "B", "Mo", "Mo", "Mo", "Mo", "Mo", "Mo", "Mo", "Mo", "B", "B", "B", "B", "Mo", "Mo", "Mo", "Mo", "Mo", "Mo", "Mo", "Mo", "B", "B", "B", "B", "Mo", "Mo", "Mo", "Mo", "Re", "Re", "Re", "Re", "Re", "Re", "Re", "Re", "Re", "Re", "Re", "Re", "Re", "Re", "Re", "Re", "Re", "Re", "Re", "Re", "Re", "Re", "Re", "Re", "Re", "Re", "Re", "Re", "Re", "Re", "Re", "Re", "Re", "Re", "Re", "Re", "Re", "Re", "Re", "Re", "Re", "Re", "Re", "Re", "Re", "Re", "Re", "Re"], "positions_angstrom": [[-5.477, 8.922, 5.5], [-10.05, 8.922, 5.5], [0.323, 4.518, 5.5], [-4.249, 4.518, 5.5], [-4.465, 6.844, 5.777], [-5.694, 11.248, 5.777], [1.335, 2.44, 5.777], [0.107, 6.844, 5.777], [-2.078, 6.218, 5.97], [-6.651, 6.218, 5.97], [-7.879, 10.623, 5.97], [-0.85, 1.814, 5.97], [-3.223, 8.277, 7.101], [-7.796, 8.277, 7.101], [2.578, 3.872, 7.101], [-1.995, 3.872, 7.101], [-5.458, 7.604, 7.365], [-6.686, 12.009, 7.365], [0.343, 3.2, 7.365], [-0.885, 7.604, 7.365], [-4.375, 5.589, 7.744], [-5.604, 9.994, 7.744], [-10.176, 9.994, 7.744], [0.197, 5.589, 7.744], [-2.097, 6.254, 8.937], [-6.67, 6.254, 8.937], [-7.898, 10.659, 8.937], [-0.869, 1.85, 8.937], [-6.756, 8.601, 9.232], [-11.328, 8.601, 9.232], [-0.955, 4.197, 9.232], [-5.528, 4.197, 9.232], [-4.47, 8.042, 9.521], [-9.042, 8.042, 9.521], [1.331, 3.638, 9.521], [-3.241, 3.638, 9.521], [-4.463, 5.696, 10.729], [-5.745, 10.104, 10.738], [-10.317, 10.082, 10.771], [0.073, 5.69, 10.741], [-2.206, 5.141, 11.081], [-6.78, 5.183, 11.036], [-8.061, 9.58, 11.162], [-1.034, 0.762, 11.175], [-2.239, 7.51, 11.326], [-6.839, 7.529, 11.304], [-8.07, 11.92, 11.349], [-1.021, 3.101, 11.339], [-4.562, 8.122, 12.433], [-9.138, 8.045, 12.585], [1.209, 3.617, 12.599], [-3.329, 3.684, 12.604], [-3.389, 6.139, 12.811], [-7.893, 6.037, 12.713], [-9.111, 10.386, 12.749], [-2.088, 1.578, 12.69], [-5.657, 5.476, 13.078], [-6.874, 9.913, 13.22], [0.132, 1.035, 13.253], [-1.102, 5.544, 13.159], [-2.416, 7.65, 14.498], [-6.86, 7.506, 14.351], [-8.247, 11.874, 14.515], [-1.236, 3.063, 14.405], [-4.613, 6.987, 14.383], [-9.291, 6.892, 15.012], [1.083, 2.58, 14.871], [-3.57, 2.673, 14.891], [-3.332, 5.102, 14.815], [-4.658, 9.345, 14.796], [-9.239, 9.197, 14.821], [0.984, 4.964, 14.783], [-9.948, 12.411, 16.92], [-8.25, 14.601, 16.43], [-10.965, 15.099, 16.913], [-13.76, 15.323, 16.938], [-9.323, 17.323, 16.839], [-12.238, 17.45, 16.988], [-14.82, 18.04, 16.948], [-17.883, 18.308, 16.769], [-13.114, 20.2, 16.567], [-16.055, 20.468, 16.762], [-18.722, 20.936, 16.911], [-17.119, 23.249, 17.089], [-8.431, 13.111, 19.045], [-6.83, 15.288, 19.127], [-9.486, 15.658, 19.001], [-12.287, 15.967, 19.148], [-11.19, 13.455, 19.062], [-10.637, 18.19, 19.106], [-13.401, 18.63, 19.085], [-16.208, 18.932, 19.026], [-15.094, 16.368, 19.002], [-14.494, 21.13, 18.938], [-17.241, 21.506, 19.091], [-18.899, 19.321, 19.127], [-9.915, 12.465, 21.292], [-8.243, 14.667, 21.292], [-11.013, 15.034, 21.292], [-13.782, 15.401, 21.292], [-9.341, 17.237, 21.292], [-12.11, 17.604, 21.292], [-14.88, 17.971, 21.292], [-17.65, 18.338, 21.292], [-13.208, 20.173, 21.292], [-15.978, 20.54, 21.292], [-18.747, 20.907, 21.292], [-17.075, 23.109, 21.292], [-8.435, 13.077, 23.517], [-6.763, 15.279, 23.517], [-9.532, 15.646, 23.517], [-12.302, 16.013, 23.517], [-11.204, 13.444, 23.517], [-10.63, 18.215, 23.517], [-13.399, 18.582, 23.517], [-16.169, 18.949, 23.517], [-15.072, 16.38, 23.517], [-14.497, 21.152, 23.517], [-17.267, 21.519, 23.517], [-18.939, 19.316, 23.517]]}, "structure_relaxed_by_DFT": {"cell_angstrom": [[3.344, 4.404, 0.0], [-11.602, 8.809, 0.0], [0.0, 0.0, 29.017]], "elements": ["Mo", "Mo", "Mo", "Mo", "B", "B", "B", "B", "Mo", "Mo", "Mo", "Mo", "Mo", "Mo", "Mo", "Mo", "B", "B", "B", "B", "Mo", "Mo", "Mo", "Mo", "Mo", "Mo", "Mo", "Mo", "B", "B", "B", "B", "Mo", "Mo", "Mo", "Mo", "Mo", "Mo", "Mo", "Mo", "B", "B", "B", "B", "Mo", "Mo", "Mo", "Mo", "Mo", "Mo", "Mo", "Mo", "B", "B", "B", "B", "Mo", "Mo", "Mo", "Mo", "Mo", "Mo", "Mo", "Mo", "B", "B", "B", "B", "Mo", "Mo", "Mo", "Mo", "Re", "Re", "Re", "Re", "Re", "Re", "Re", "Re", "Re", "Re", "Re", "Re", "Re", "Re", "Re", "Re", "Re", "Re", "Re", "Re", "Re", "Re", "Re", "Re", "Re", "Re", "Re", "Re", "Re", "Re", "Re", "Re", "Re", "Re", "Re", "Re", "Re", "Re", "Re", "Re", "Re", "Re", "Re", "Re", "Re", "Re", "Re", "Re"], "positions_angstrom": [[-5.477, 8.922, 5.5], [-10.05, 8.922, 5.5], [0.323, 4.518, 5.5], [-4.249, 4.518, 5.5], [-4.465, 6.844, 5.777], [-5.694, 11.248, 5.777], [1.335, 2.44, 5.777], [0.107, 6.844, 5.777], [-2.078, 6.218, 5.97], [-6.651, 6.218, 5.97], [-7.879, 10.623, 5.97], [-0.85, 1.814, 5.97], [-3.223, 8.277, 7.101], [-7.796, 8.277, 7.101], [2.578, 3.872, 7.101], [-1.995, 3.872, 7.101], [-5.458, 7.604, 7.365], [-6.686, 12.009, 7.365], [0.343, 3.2, 7.365], [-0.885, 7.604, 7.365], [-4.375, 5.589, 7.744], [-5.604, 9.994, 7.744], [-10.176, 9.994, 7.744], [0.197, 5.589, 7.744], [-2.097, 6.254, 8.937], [-6.67, 6.254, 8.937], [-7.898, 10.659, 8.937], [-0.869, 1.85, 8.937], [-6.756, 8.601, 9.232], [-11.328, 8.601, 9.232], [-0.955, 4.197, 9.232], [-5.528, 4.197, 9.232], [-4.47, 8.042, 9.521], [-9.042, 8.042, 9.521], [1.331, 3.638, 9.521], [-3.241, 3.638, 9.521], [-4.439, 5.685, 10.73], [-5.743, 10.091, 10.74], [-10.311, 10.072, 10.768], [0.09, 5.678, 10.742], [-2.172, 5.124, 11.056], [-6.746, 5.166, 11.0], [-8.049, 9.571, 11.147], [-1.013, 0.75, 11.158], [-2.232, 7.492, 11.322], [-6.843, 7.514, 11.296], [-8.07, 11.904, 11.337], [-1.021, 3.09, 11.323], [-4.569, 8.129, 12.415], [-9.137, 8.039, 12.568], [1.215, 3.624, 12.587], [-3.326, 3.695, 12.582], [-3.395, 6.157, 12.805], [-7.9, 6.035, 12.71], [-9.118, 10.397, 12.732], [-2.085, 1.593, 12.696], [-5.662, 5.476, 13.067], [-6.882, 9.893, 13.202], [0.147, 1.028, 13.229], [-1.087, 5.553, 13.163], [-2.394, 7.661, 14.499], [-6.868, 7.49, 14.343], [-8.264, 11.854, 14.496], [-1.23, 3.051, 14.389], [-4.585, 6.989, 14.365], [-9.287, 6.887, 15.008], [1.062, 2.568, 14.857], [-3.549, 2.689, 14.931], [-3.32, 5.095, 14.774], [-4.633, 9.336, 14.769], [-9.227, 9.186, 14.78], [0.99, 4.936, 14.767], [-9.936, 12.368, 16.908], [-8.219, 14.591, 16.444], [-10.949, 15.049, 16.927], [-13.772, 15.298, 16.926], [-9.323, 17.281, 16.824], [-12.164, 17.408, 16.945], [-14.772, 18.035, 16.915], [-17.843, 18.318, 16.761], [-13.111, 20.152, 16.564], [-16.031, 20.498, 16.778], [-18.735, 20.922, 16.886], [-17.079, 23.175, 17.069], [-8.42, 13.065, 18.988], [-6.816, 15.23, 19.039], [-9.469, 15.611, 18.953], [-12.277, 15.944, 19.083], [-11.177, 13.407, 19.028], [-10.621, 18.152, 19.032], [-13.374, 18.58, 19.019], [-16.166, 18.889, 18.965], [-15.086, 16.329, 18.956], [-14.476, 21.086, 18.904], [-17.228, 21.473, 19.033], [-18.875, 19.286, 19.07], [-9.908, 12.429, 21.253], [-8.236, 14.632, 21.253], [-11.006, 14.999, 21.253], [-13.775, 15.366, 21.253], [-9.333, 17.201, 21.253], [-12.103, 17.568, 21.253], [-14.873, 17.935, 21.253], [-17.642, 18.302, 21.253], [-13.201, 20.137, 21.253], [-15.97, 20.504, 21.253], [-18.74, 20.871, 21.253], [-17.068, 23.073, 21.253], [-8.427, 13.041, 23.478], [-6.755, 15.243, 23.478], [-9.525, 15.61, 23.478], [-12.295, 15.977, 23.478], [-11.197, 13.408, 23.478], [-10.623, 18.18, 23.478], [-13.392, 18.547, 23.478], [-16.162, 18.914, 23.478], [-15.064, 16.344, 23.478], [-14.49, 21.116, 23.478], [-17.259, 21.483, 23.478], [-18.932, 19.281, 23.478]]}, "notes_on_the_results": {"warnings": ["The ceramic's highest atom, from which the height is taken, is one B that stands 0.23 Å higher than the top of the bare face. It needn't have risen alone."]}, "run_times": ["search of a film's placings with PET-MAD (120 atoms): 77 s on 16 vCPUs (AMD EPYC).", "r²SCAN+rVV10 relaxation of a slab, 5 runs (48 to 120 atoms): 84 to 452 s each on 16 vCPUs (AMD EPYC)."]}